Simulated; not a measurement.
{"formula": "Ti3Pd4Zn2", "space_group": "C2/m", "property": "Bader charges", "method": {"name": "r²SCAN, with Bader's analysis of the density", "program": "our DFT code", "known_error": "In our tests on over 100 crystals, our DFT code's and VASP's mean charges of an element differed by 0.01 e in the median, and by about 0.3 e at most, in perchlorates, where our DFT code's match a calculation with all the electrons."}, "notes": ["Sites are numbered by element in the order of the structure's list, and are given only where an element's atoms differ by 0.05 e or more.", "A Bader charge is not an oxidation state: in a salt it's usually smaller, and in an alloy it also counts how the atoms share the space.", "Our own script averages the atoms' charges, and gives any maximum of the density on a bond between two like atoms of a non-metal or metalloid to those atoms.", "Electrons between the atoms, as in an electride, count as an atom's unless the density has a maximum there."], "values": {"mean_charges_e": {"Ti": 1.47, "Pd": -1.01, "Zn": -0.18}, "charges_of_unlike_sites_e": {"Pd1": -0.81, "Pd2": -1.22}, "mean_basin_volumes_Å3": {"Ti": 10.0, "Pd": 19.2, "Zn": 14.5}}, "structure": {"cell": {"a": 13.257, "b": 3.173, "c": 6.864, "beta": 109.82}, "sites": [["Ti", "2a", 0, 0, 0], ["Ti", "4i", 0.1324, 0, 0.6395], ["Pd", "4i", 0.2004, 0, 0.3157], ["Pd", "4i", 0.4846, 0, 0.69], ["Zn", "4i", 0.327, 0, 0.001]], "relaxed_in": "r²SCAN", "starting_structure": "a calculated one from the Alexandria database"}, "ground_state": {"method": "r²SCAN", "program": "our DFT code", "energy_above_hull_meV_per_atom": 55, "magnetic_order": "none"}, "run_times": {"this_property": ["Our DFT code, r²SCAN single point with Bader charges (9 atoms, 756 k-points): 9 s on 16 vCPUs (AMD EPYC)."]}}